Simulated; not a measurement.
{"formula": "CaHoCuS3", "space_group": "Cmcm", "property": "electric field gradients and quadrupole couplings", "method": {"name": "r²SCAN", "program": "our DFT code", "known_error": "In our tests on 74 crystals, 83 quadrupole couplings of various elements lay typically 10% from the measured ones, and within 25% four times in five, though small ones can be far off."}, "notes": ["The gradients are for atoms at rest. Vzz is the tensor's principal value of largest size. A coupling is the size of eQVzz/h, for the isotope's tabulated quadrupole moment Q (Stone, IAEA, INDC(NDS)-0833, 2021). A site's number counts its element's sites in the structure's order.", "Any hyperfine field from the 4f moments of Ho is left out.", "The remaining notes are on the crystal's structure and ground state.", "Ho is calculated as trivalent, with its 4f electrons held in the core, so their moment and levels are left out. Its PAW file is pslibrary's, regenerated with an added f projector that was set by agreement with VASP.", "r²SCAN puts Cu's and Ag's filled d levels too high, so such a compound's gap is typically 0.6 to 1.1 eV too narrow, and can close."], "caution": "Some of these results are doubtful; see the notes after them.", "values": {"sites": {"Ca": {"Vzz_1e21_V_per_m2": -1.57, "asymmetry": 0.78, "isotope": "43Ca", "quadrupole_coupling_size_MHz": 1.55, "highest_NQR_line_MHz": 0.311}, "Ho": {"Vzz_1e21_V_per_m2": null}, "Cu": {"Vzz_1e21_V_per_m2": 1.31, "asymmetry": 0.47, "Vzz_axis": "along a", "isotope": "63Cu", "quadrupole_coupling_size_MHz": 6.98, "highest_NQR_line_MHz": 3.62}, "S1": {"Vzz_1e21_V_per_m2": -3.72, "asymmetry": 0.94, "isotope": "33S", "quadrupole_coupling_size_MHz": 6.25, "highest_NQR_line_MHz": 3.55}, "S2": {"Vzz_1e21_V_per_m2": 4.1, "asymmetry": 0.04, "isotope": "33S", "quadrupole_coupling_size_MHz": 6.88, "highest_NQR_line_MHz": 3.44}}}, "structure": {"cell": {"a": 3.831, "b": 12.573, "c": 10.169}, "sites": [["Ca", "4c", 0, 0.2463, 0.25], ["Ho", "4a", 0, 0, 0], ["Cu", "4c", 0, 0.5233, 0.25], ["S", "4c", 0, 0.9146, 0.25], ["S", "8f", 0, 0.3603, 0.5748]], "relaxed_in": "r²SCAN", "starting_structure": "a calculated one from the Alexandria database"}, "ground_state": {"method": "r²SCAN", "program": "our DFT code", "energy_above_hull_meV_per_atom": 0, "magnetic_order_without_4f_moments": "none"}, "notes_on_the_results": {"notes": ["In 10²¹ V/m², Vzz comes out as +5.32 (asymmetry 0.32) at Ho. That isn't given as a value, since the 4f electrons are frozen as a round shell, which leaves out their own gradient.", "By Löwdin's projections, Cu's d orbitals hold 9.76 electrons, and dxy + dx²−y² − (dxz + dyz)/2 − dz² is −0.02, with z along the axis of Vzz. These counts move charge from anions to cations, so they compare only between sites with like neighbours, and to about 0.03 electron. A positive imbalance makes Vzz more positive, but uneven p orbitals, which aren't counted, often outweigh it.", "Where the asymmetry is near 1, Vzz's sign and axis say little."]}, "run_times": {"this_property": ["Our DFT code, r²SCAN single point with electric field gradients (12 atoms, 180 k-points): 26 s on 4 vCPUs (Intel Xeon).", "Our DFT code, r²SCAN single point (12 atoms, 180 k-points): 37 s on 4 vCPUs (Intel Xeon).", "Together these used 4.2 vCPU-minutes."]}}